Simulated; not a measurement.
{"formula": "TiOBr", "space_group": "Pmmn", "property": "effective masses", "method": {"name": "r²SCAN+U+rVV10 without spin–orbit coupling or phonons, as the bare bands' conductivity masses, averaged over each edge's carriers at 300 K", "program": "The DFT code and BoltzTraP2 26.3.1"}, "notes": ["The layers lie in the ab plane.", "A carrier's mass is the harmonic mean over directions.", "The distance to the next band is the least at one k-point, among the states within 0.1 eV of the edge.", "The moments are held in their order, which a real crystal may have lost at 300 K. Another order, even of nearly the same energy, can halve or double a heavy mass.", "Values are capped at 50 mₑ. A heavier mass is only rough, and the interpolation's noise can make it far too light.", "These masses can depend strongly on the U, and with the same U two codes differed by a quarter in one of our tests. Real carriers in such a crystal may hop as small polarons, which are left out.", "The remaining notes are on the crystal's structure and ground state.", "r²SCAN+U+rVV10 can choose the wrong magnetic order, or give one to a crystal that really has none.", "A U can give moments to a compound with one d electron that really has none, as it does the metal SrVO₃, and VO₂, whose ions really pair."], "caution": "Some of these results are doubtful; see the notes after them.", "structure": {"origin_choice": 2, "cell": {"a": 3.522, "b": 3.777, "c": 8.505}, "sites": [["Ti", "2a", 0.25, 0.25, 0.1106], ["O", "2b", 0.25, 0.75, 0.0495], ["Br", "2b", 0.25, 0.75, 0.6706]], "relaxed_in": "r²SCAN+U+rVV10 (U = 1.4 eV on Ti)", "starting_structure": "a measured one from the Crystallography Open Database"}, "values": {"electron_mass_mₑ": 2.2, "electron_masses_by_direction_mₑ": {"along b": 0.78, "along a": 10, "along c": "over 50"}, "electron_mass_within_layers_mₑ": 1.4, "electron_density_of_states_mass_mₑ": 5.1, "effective_density_of_conduction_states_at_300_K_per_cm3": 2.9e+20, "distance_to_the_next_conduction_band_of_its_spin_eV": 0.32, "hole_mass_mₑ": 3.7, "hole_masses_by_direction_mₑ": {"along a": 1.8, "along b": 5.7, "along c": 10}, "hole_mass_within_layers_mₑ": 2.8, "hole_density_of_states_mass_mₑ": 5.8, "effective_density_of_valence_states_at_300_K_per_cm3": 3.5e+20, "distance_to_the_next_valence_band_of_its_spin_eV": 0.02}, "ground_state": {"method": "r²SCAN+U+rVV10", "program": "dft", "energy_above_hull_meV_per_atom": 0, "magnetic_order": "antiferromagnetic"}, "notes_on_the_results": {"notes": ["Electrons: 0.78 mₑ along b, 10.0 along a and 230 along c, with a harmonic mean of 2.16. Within the layers the mass runs from 0.78 mₑ along b to 10.0 along a, with a harmonic mean of 1.45. Their density-of-states mass, with all bands and valleys, is 5.07 mₑ. At the edge's own wavevector, the next band of its spin lies 0.53 eV higher. Among the states within 0.1 eV of the edge, that vertical distance falls to about 0.32 eV.", "The gap of these bands, 1.30 eV, is well under HSE06's, 2.20, but HSE06 can overstate the gaps of such compounds, so either may be the nearer.", "The magnetic cell is twice as large as the crystal's primitive cell. That folds the bands, so the next band can be the same one, brought from another wavevector."], "on_the_method": {"known_error": "We have no test on magnets or on bands as narrow as its holes', whose masses depend strongly on the functional and the U, and whose real carriers often hop as small polarons."}}, "run_times": {"this_property": ["r²SCAN+U+rVV10 single point with band energies, 6 runs (12 atoms, 168 k-points, spin-polarised): from 10 s (bands at 2 k-points) to 25 s (bands at 320 k-points) on 16 vCPUs (AMD EPYC), summing to 1.8 min.", "BoltzTraP2, band interpolation and Boltzmann transport (12 atoms, 8 bands, 574 irreducible k-points): 7 s on 4 vCPUs (Intel Xeon).", "Together these used 29 vCPU-minutes."]}}